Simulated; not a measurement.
{"formula": "Tl", "space_group": "P6_3/mmc", "property": "relaxed structure and ground state", "method": {"name": "LAK", "program": "VASP 6.6.1", "in_general": "The crystal is relaxed with density functional theory in VASP, a plane-wave PAW code, using LAK, a meta-GGA functional, with spin. DFT starts from a learned potential's guess (PET-MAD or PET-OMat) where that lies near the starting structure, and from the starting structure too where the guess goes far. A few collinear magnetic orders are tried wherever a moment survives, and the relaxation keeps the starting symmetry unless such an order lowers it. All this is at 0 K, for perfectly ordered crystals, without zero-point energy, spin–orbit coupling, a Hubbard U or long-range dispersion forces. VASP gives the energies, forces and stresses, and our own optimiser moves the atoms and the cell, with the stress corrected for the finite cutoff."}, "values": {"volume_Å3_per_atom": 35.69, "density_g_per_cm3": 9.51, "formation_energy_eV_per_atom": 0.0, "band_gap_eV": 0.0, "magnetic_order": "none"}, "structure": {"cell": {"a": 3.736, "c": 5.903}, "sites": [["Tl", "2c", "1/3", "2/3", 0.25]], "relaxed_in": "LAK", "starting_structure": "a measured one from the Crystallography Open Database", "before_relaxation": {"space_group": "P6_3/mmc", "cell": {"a": 3.456, "c": 5.525}, "sites": [["Tl", "2c", "1/3", "2/3", 0.25]]}}, "measured": ["Measured at 297 K: a = 3.456 Å and c = 5.525 Å (Wyckoff, Crystal Structures, volume 1, 1963; COD 9008519). The relaxed volume is 24.9% larger."], "notes_on_the_results": {"notes": ["Relaxed Tl: space group P6_3/mmc, 2 atoms in the primitive cell, 35.69 Å³ per atom, 9.51 g/cm³", "Neighbours: Tl has 12 Tl (6 at 3.66 and 6 at 3.74 Å) [anticuboctahedron].", "Formation energy: 0.000 eV per atom, from hcp Tl (space group P6_3/mmc).", "Magnetism: no moments survive from a start with parallel spins.", "Band gap (LAK): none, so it is a metal. The density of states at the Fermi level, averaged over about 0.1 eV, is 0.51 per eV per atom."]}, "run_times": {"this_calculation": ["VASP, LAK single point (2 atoms, 108 k-points, spin-polarised, light settings): 42 s on 4 vCPUs (AMD EPYC).", "The learned potential PET-OMat, finite-difference Hessian to precondition DFT's relaxation, 3 runs (2 atoms): 9 to 13 s each on 4 vCPUs (AMD EPYC), summing to 34 s.", "VASP, LAK relaxation, 2 runs (2 atoms): 4.5 min (847 k-points, 5 steps) and 5.5 min (1,008 k-points, 6 steps) on 4 vCPUs (AMD EPYC).", "VASP, LAK relaxation (2 atoms, 1,764 k-points, 6 steps): 3.2 min on 16 vCPUs (AMD EPYC).", "VASP, LAK single point with band energies (2 atoms, 847 k-points, bands at 138 k-points): 2.2 min on 4 vCPUs (AMD EPYC).", "Together these used 1.8 vCPU-hours."]}}